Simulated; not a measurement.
{"series": "Capture at the (+1/0) level of Si on a group-IV site, in several hosts", "what_changes": "the host", "about": "These values are gathered from the members' own records, and the series may have further members that aren't given here. A pair of members is compared in the methods that have both. The methods disagree on it if two put it in opposite orders, each by more than any stated margin, and it's otherwise too close to tell if one is within that margin. Signs are counted likewise. A percentage is null where the mean size is within the margin. Agreement between methods doesn't show that they're right.", "quantities": [{"quantity": "the level above the valence band, in eV", "methods_and_checks": ["DFT, in supercells of 120 to 224 sites, with the screened hybrid HSE06, r²SCAN with 1/ε∞ of exact exchange (DD-r²SCAN), the middle-range hybrid HISS and plain r²SCAN. Each has its own band edges and its own curves, along the line between the two charges' minima. A small v is a vacancy. HSE06's levels passed their lab check, missing 55 measured ones, mostly in Si, Ge and GaN, by 0.13 eV on average (10% of the gap), while HISS's and r²SCAN's failed it. HSE06's differences within a host missed by 0.14 eV, nearly their own mean size, its only three in oxides were about 0.4 eV too shallow, and no gate oxide or silicon nitride was checked."], "members": [{"member": "Si_C in 3C-SiC", "note": "Its own record has further notes.", "HSE06": 0.34, "DD-r²SCAN": 0.47, "HISS": 0.49, "r²SCAN": 0.1}, {"member": "Si_C in 4H-SiC", "note": "It lies on the quasi-cubic site of C.", "HSE06": 0.3, "DD-r²SCAN": 0.42, "HISS": 0.45, "r²SCAN": 0.06}], "agreement": {"margin": 0.03, "all methods": {"on_each_member's_sign": {"agree": 2, "disagree": 0}, "on_each_pair's_order": {"agree": 1, "disagree": 0}}, "DD-r²SCAN against HSE06": {"on_each_member's_sign": {"agree": 2, "disagree": 0}, "on_each_pair's_order": {"agree": 1, "disagree": 0}, "mean_difference": 0.125, "mean_absolute_difference_as_percent_of_the_mean_size": 39.1, "mean_absolute_difference_in_changes_between_members_as_percent_of_their_mean_size": 25.0}, "HISS against HSE06": {"on_each_member's_sign": {"agree": 2, "disagree": 0}, "on_each_pair's_order": {"agree": 1, "disagree": 0}, "mean_difference": 0.15, "mean_absolute_difference_as_percent_of_the_mean_size": 46.9, "mean_absolute_difference_in_changes_between_members_as_percent_of_their_mean_size": 0.0}, "r²SCAN against HSE06": {"on_each_member's_sign": {"agree": 2, "disagree": 0}, "on_each_pair's_order": {"agree": 1, "disagree": 0}, "mean_difference": -0.24, "mean_absolute_difference_as_percent_of_the_mean_size": 75.0, "mean_absolute_difference_in_changes_between_members_as_percent_of_their_mean_size": 0.0}}}, {"quantity": "the mean of the two charges' relaxation energies, in eV", "methods_and_checks": ["DFT, in supercells of 120 to 224 sites, with the screened hybrid HSE06, r²SCAN with 1/ε∞ of exact exchange (DD-r²SCAN), the middle-range hybrid HISS and plain r²SCAN. Each has its own band edges and its own curves, along the line between the two charges' minima. A small v is a vacancy. These missed their lab check: 20 in HSE06, mostly in GaN, were too large by 0.17 eV on average (53% of their mean), as an offset and not a factor, though changes within a host were good to 28%."], "members": [{"member": "Si_C in 3C-SiC", "note": "Its own record has further notes. r²SCAN's rests on an extended curve.", "HSE06": 0.34, "DD-r²SCAN": 0.34, "HISS": 0.42, "r²SCAN": 0.22}, {"member": "Si_C in 4H-SiC", "note": "It lies on the quasi-cubic site of C.", "HSE06": 0.34, "DD-r²SCAN": 0.34, "HISS": 0.42, "r²SCAN": 0.23}], "agreement": {"margin": 0.03, "all methods": {"on_each_member's_sign": {"agree": 2, "disagree": 0}, "on_each_pair's_order": {"agree": 0, "disagree": 0, "too_close_to_tell": 1}}, "DD-r²SCAN against HSE06": {"on_each_member's_sign": {"agree": 2, "disagree": 0}, "on_each_pair's_order": {"agree": 0, "disagree": 0, "too_close_to_tell": 1}, "mean_difference": 0.0, "mean_absolute_difference_as_percent_of_the_mean_size": 0.0, "mean_absolute_difference_in_changes_between_members_as_percent_of_their_mean_size": null}, "HISS against HSE06": {"on_each_member's_sign": {"agree": 2, "disagree": 0}, "on_each_pair's_order": {"agree": 0, "disagree": 0, "too_close_to_tell": 1}, "mean_difference": 0.08, "mean_absolute_difference_as_percent_of_the_mean_size": 23.5, "mean_absolute_difference_in_changes_between_members_as_percent_of_their_mean_size": null}, "r²SCAN against HSE06": {"on_each_member's_sign": {"agree": 2, "disagree": 0}, "on_each_pair's_order": {"agree": 0, "disagree": 0, "too_close_to_tell": 1}, "mean_difference": -0.115, "mean_absolute_difference_as_percent_of_the_mean_size": 33.8, "mean_absolute_difference_in_changes_between_members_as_percent_of_their_mean_size": null}}}, {"quantity": "the classical barrier to capturing a hole, in eV, where the level is in the gap and the curves give one under 2.5", "methods_and_checks": ["DFT, in supercells of 120 to 224 sites, with the screened hybrid HSE06, r²SCAN with 1/ε∞ of exact exchange (DD-r²SCAN), the middle-range hybrid HISS and plain r²SCAN. Each has its own band edges and its own curves, along the line between the two charges' minima. A small v is a vacancy. These missed their lab check: half of 16 in HSE06 were 0.12 to 2.3 eV where the measured activation energy is under 0.09, so a high one doesn't show that the real capture is slow."], "members": [{"member": "Si_C in 3C-SiC", "note": "Its own record has further notes. HSE06's, DD-r²SCAN's, HISS's and r²SCAN's rest on an extended curve.", "HSE06": 0.0, "DD-r²SCAN": 0.02, "HISS": 0.01, "r²SCAN": 0.01}, {"member": "Si_C in 4H-SiC", "note": "It lies on the quasi-cubic site of C. DD-r²SCAN's and HISS's rest on an extended curve.", "HSE06": 0.0, "DD-r²SCAN": 0.01, "HISS": 0.0, "r²SCAN": 0.03}], "agreement": {"margin": 0.03, "all methods": {"on_each_member's_sign": {"agree": 0, "disagree": 0, "too_close_to_tell": 2}, "on_each_pair's_order": {"agree": 0, "disagree": 0, "too_close_to_tell": 1}}, "DD-r²SCAN against HSE06": {"on_each_member's_sign": {"agree": 0, "disagree": 0, "too_close_to_tell": 2}, "on_each_pair's_order": {"agree": 0, "disagree": 0, "too_close_to_tell": 1}, "mean_difference": 0.015, "mean_absolute_difference_as_percent_of_the_mean_size": null, "mean_absolute_difference_in_changes_between_members_as_percent_of_their_mean_size": null}, "HISS against HSE06": {"on_each_member's_sign": {"agree": 0, "disagree": 0, "too_close_to_tell": 2}, "on_each_pair's_order": {"agree": 0, "disagree": 0, "too_close_to_tell": 1}, "mean_difference": 0.005, "mean_absolute_difference_as_percent_of_the_mean_size": null, "mean_absolute_difference_in_changes_between_members_as_percent_of_their_mean_size": null}, "r²SCAN against HSE06": {"on_each_member's_sign": {"agree": 0, "disagree": 0, "too_close_to_tell": 2}, "on_each_pair's_order": {"agree": 0, "disagree": 0, "too_close_to_tell": 1}, "mean_difference": 0.02, "mean_absolute_difference_as_percent_of_the_mean_size": null, "mean_absolute_difference_in_changes_between_members_as_percent_of_their_mean_size": null}}}]}